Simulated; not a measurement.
{"formula": "Bi2InTaO7", "space_group": "Imma", "property": "large polarons", "method": {"name": "r²SCAN, by Fröhlich's model and Feynman's solution of it, from the band masses, the Born charges and the vibrations at Γ", "program": "dft", "known_error": "In our tests on six simple semiconductors and halides, the electrons' coupling lay within 20% of the value that follows from measurements in five (listed by Devreese, arXiv:cond-mat/0004497) and was half of it in CuCl (whose measured phonon we took from memory), and holes, edges of d or f bands and compounds of Pb, Bi or Po weren't tested."}, "notes": ["The values leave out spin–orbit coupling.", "The remaining notes are on the crystal's structure and ground state.", "With spin–orbit coupling a gap in r²SCAN is usually too narrow, so it needn't be nearer the real one than the gap without."], "caution": "Some of these results are doubtful; see the notes after them.", "structure": {"cell": {"a": 7.487, "b": 7.577, "c": 10.688}, "sites": [["Bi", "4a", 0, 0, 0], ["Bi", "4c", 0.25, 0.25, 0.25], ["In", "4d", 0.25, 0.25, 0.75], ["Ta", "4b", 0, 0, 0.5], ["O", "4e", 0, 0.25, 0.1296], ["O", "4e", 0, 0.25, 0.4536], ["O", "4e", 0, 0.25, 0.8493], ["O", "16j", 0.1947, 0.0258, 0.6258]], "relaxed_in": "r²SCAN", "starting_structure": "a calculated one from the Materials Project"}, "values": {"electron_frohlich_coupling": null, "electron_polaron_binding_meV": null, "electron_polaron_mass_m_e": null, "hole_frohlich_coupling": null, "hole_polaron_binding_meV": null, "hole_polaron_mass_m_e": null, "mean_longitudinal_polar_phonon_meV": null}, "ground_state": {"method": "r²SCAN", "program": "dft", "energy_above_hull_meV_per_atom": 54, "magnetic_order": "none"}, "notes_on_the_results": {"notes": ["A vibration at Γ is imaginary, at 130i cm⁻¹, so the crystal would distort. That vibration's kinetic energy is 53% O and 38% Bi. The model can't be solved with that vibration. ε∞, which doesn't depend on the vibrations, is 6.00.", "The remaining notes are on the crystal's structure and ground state.", "Without spin–orbit coupling, a wide gap in r²SCAN of an oxide of Bi is typically within about 10% of the measured edge of absorption."]}, "run_times": {"this_property": ["r²SCAN DFPT Γ-point phonons, permittivity and Born charges with their ground state (22 atoms, 48 k-points, further k-points of its own for the field's response): 95 s on 16 vCPUs (Intel Xeon).", "r²SCAN single point with band energies (22 atoms, 3×3×3 k-mesh, bands at 56 k-points): 29 s on 16 vCPUs (Intel Xeon).", "r²SCAN single point with band energies, 3 runs (22 atoms, 3×3×3 k-mesh): from 17 s (bands at 15 k-points) to 23 s (bands at 20 k-points) on 4 vCPUs (Intel Xeon), summing to 62 s.", "Together these used 37 vCPU-minutes."]}}